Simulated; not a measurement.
{"formula": "Cu3B7O13Br", "space_group": "F-43c", "property": "magnetic ground state among collinear orders", "method": {"name": "r²SCAN", "program": "dft", "known_error": "On insulators without a U in our tests, it told rightly whether a magnet has a net moment or is an antiferromagnet in 124 of 135, missed measured ordered moments by 0.4 μB on average, and gave an order to 9 of 22 that really have none. Its competing phases and elements may have used any of our builds. Put on one zero, their energies agreed within 0.13 meV per atom in nine of ten, but about one magnetic run in fifty ended in another state."}, "notes": ["The moments are spins alone, and a site's is that within a sphere whose radius is about 0.4 of its atom's shortest bond.", "A label such as O2 counts that element's sites, in the structure's order."], "caution": "Some of these results are doubtful; see the notes after them.", "structure": {"cell": {"a": 11.952}, "sites": [["Cu", "24c", 0, 0.25, 0.25], ["B", "24d", 0.25, 0, 0], ["B", "32e", 0.081, 0.081, 0.081], ["O", "8a", 0, 0, 0], ["O", "96h", 0.0172, 0.0991, 0.1803], ["Br", "8b", 0.25, 0.25, 0.25]], "relaxed_in": "r²SCAN", "starting_structure": "a measured one from the Crystallography Open Database"}, "values": {"magnetic_order": "antiferromagnetic", "kind_of_order_is_decided_in_this_method": true, "net_moment_μB_per_formula_unit": 0.0, "site_moments_μB": {"Cu": [0.74, -0.74], "O2": [0.04, -0.04]}, "list_of_orders": [{"order": "the ground state's order (spins opposed in half of the Cu–Cu pairs at 4.23 Å, all of the other Cu–Cu pairs at 5.98 Å and all of the bridged Cu–Cu pairs at 5.98 Å)", "energy_meV_per_magnetic_atom": -7.7}, {"order": "spins opposed in 2/3 of the Cu–Cu pairs at 4.23 Å, 2/3 of the other Cu–Cu pairs at 5.98 Å and none of the bridged Cu–Cu pairs at 5.98 Å", "energy_meV_per_magnetic_atom": -5.2}, {"order": "spins opposed in half of the Cu–Cu pairs at 4.23 Å, 2/3 of the other Cu–Cu pairs at 5.98 Å and 2/3 of the bridged Cu–Cu pairs at 5.98 Å", "energy_meV_per_magnetic_atom": -4.9}, {"order": "parallel spins", "energy_meV_per_magnetic_atom": 0}]}, "ground_state": {"method": "r²SCAN", "program": "dft", "energy_above_hull_meV_per_atom": 0}, "notes_on_the_results": {"notes": ["By their coarse meshes of k-points, the list's energies can be several meV off.", "Spins are opposed in half of the Cu–Cu pairs at 4.23 Å and in all at 5.98 Å. The spins form alternating (111) layers, 3.5 Å apart. The pairs that Br bridges at over 140° are Cu–Br–Cu at 5.98 Å (180°), all opposed.", "This is the lowest state found from 11 collinear starts. The list's distances and energies, per Cu, are from rougher runs with fewer k-points, on the structure relaxed from parallel spins. With the two compared states relaxed and with the full k-points, this state lies 7.7 meV per Cu below parallel spins. The list leaves out further states, from −3.9 up.", "Without a U, the gap in r²SCAN of a compound with moments on an open d shell can be several times too narrow."]}}